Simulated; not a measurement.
{"formula": "Sr3MoO6", "space_group": "C2/m", "property": "dielectric response", "method": {"name": "r²SCAN perturbation theory, at 0 K", "program": "dft"}, "notes": ["The indices and the reflectance, at normal incidence, hold well below the gap and above the vibrations, and the polarisability is by Clausius and Mossotti's relation. A single permittivity is a mean over directions, and the single index and the reflectance follow from the mean electronic permittivity. The principal indices are listed lowest first, and the birefringence is their spread.", "Tensors have x along a and y in the plane of a and b, and a Born tensor is that of the atom at its site's listed position, with a row for each direction of the field. An element's sites are numbered in the structure's order.", "The listed frequencies are harmonic, at Γ and transverse, with each degenerate set given once. Stability away from Γ wasn't calculated.", "The remaining notes are on the crystal's structure and ground state.", "The gap in r²SCAN is typically 20 to 30% too narrow, by our tests."], "caution": "Some of these results are doubtful; see the notes after them.", "values": {"static_permittivity": null, "electronic_permittivity": 4.22, "ionic_permittivity": null, "refractive_index": 2.05, "principal_refractive_indices": [2.041, 2.051, 2.069], "birefringence": 0.028, "reflectance_below_the_gap": 0.119, "electronic_polarisability_Å3_per_formula_unit": 18.3, "static_permittivity_tensor": null, "electronic_permittivity_tensor": [[4.24, 0, 0.05], [0, 4.21, 0], [0.05, 0, 4.21]], "born_charges_e": [{"site": "Sr1", "mean": 3.05, "tensor": [[2.87, 0, -0.44], [0, 2.96, 0], [0.44, 0, 3.33]]}, {"site": "Sr2", "mean": 2.51, "tensor": [[2.5, 0, 0.08], [0, 2.56, 0], [-0.21, 0, 2.47]]}, {"site": "Mo", "mean": 7.39, "tensor": [[7.7, 0, 0.1], [0, 7.29, 0], [0.18, 0, 7.18]]}, {"site": "O1", "mean": -2.57, "tensor": [[-2.6, 0, -1.27], [0, -1.55, 0], [-1.25, 0, -3.56]]}, {"site": "O2", "mean": -2.58, "tensor": [[-2.59, 1.06, 0.68], [1.09, -3.07, -0.74], [0.58, -0.69, -2.08]]}], "infrared_active_frequencies_cm-1": [29, 142, 152, 155, 168, 202, 212, 253, 295, 309, 333, 344, 501, 522, 556], "permittivity_that_each_adds": null, "other_optical_frequencies_cm-1": [76, 133, 135, 152, 181, 260, 414, 420, 444, 539, 550, 779], "highest_polar_longitudinal_frequency_cm-1": 725}, "structure": {"cell": {"a": 10.072, "b": 5.887, "c": 5.981, "beta": 123.44}, "sites": [["Sr", "2a", 0, 0, 0], ["Sr", "4i", 0.2442, 0, 0.7227], ["Mo", "2d", 0, 0.5, 0.5], ["O", "4i", 0.2882, 0, 0.1796], ["O", "8j", 0.064, 0.271, 0.3481]], "relaxed_in": "r²SCAN", "starting_structure": "a calculated one from the Alexandria database"}, "ground_state": {"method": "r²SCAN", "program": "dft", "energy_above_hull_meV_per_atom": 32, "magnetic_order": "none"}, "notes_on_the_results": {"notes": ["The static permittivity is too unsure to count as a result. A polar vibration, at 29 cm⁻¹, is too near zero to tell whether the crystal would distort, since for such a vibration a real frequency under 29 cm⁻¹ can't be told from an imaginary one. As calculated, the static permittivity would be 162 along b, and from 15.4 to 25.5 in the plane of a and c, with a mean of 67.6. The polar vibrations' mean frequency, weighted by what each adds and taken over inverse squares, is only roughly 33 cm⁻¹.", "The lowest optical vibration's kinetic energy is 63% O and 31% Sr, and the highest one's 100% O.", "The structure's symmetry forbids piezoelectricity.", "The remaining notes are on the crystal's structure and ground state.", "The crystal lies 32 meV per atom above another structure of this formula, one built by analogy with a form of Sr₃WO₆, in space group P1."], "on_the_method": {"known_error": "In our tests against measurements, in r²SCAN, electronic permittivities under 5, in transition metals' compounds, were typically 10% off (4 crystals)."}}, "run_times": {"this_property": ["r²SCAN DFPT Γ-point phonons, permittivity and Born charges with their ground state (10 atoms, 5×5×5 k-mesh, further k-points of its own for the field's response): 21 s on 16 vCPUs (AMD EPYC)."]}}